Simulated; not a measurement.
{"what": "The least recoil energy that knocks N off a surface, as in sputtering and in the ion step of plasma atomic layer etching", "surface": "bare AlN(10-10)", "kick": "It's given to the N atom, 50° from the outward normal, towards one azimuth that was drawn at random from those with no atom straight ahead.", "series": "Other records change the material, its ending, the modifier, its coverage, the kicked atoms or the angle.", "method": "Born–Oppenheimer molecular dynamics in plane-wave PAW DFT, with r²SCAN in VASP, a cutoff of 400 eV and no dipole correction. It has Γ alone, Gaussian smearing of 0.08 eV, whose free energy it follows, and the PAW files Al and N.", "search": "The kicked atoms are given one common velocity, and the rest start still, at 0 K. Velocity Verlet moves them on VASP's forces, with no thermostat and a time step that keeps each move under about 0.1 Å. As bonds stretch, the electrons are solved again from spin-polarised starts, and a lower state is taken. A trial near the threshold then goes back to about where that state became the lower. The energy that it still gains is added to the outward motion of the kicked atoms and their ligands. A trial ends once the leading atom has turned back, or has come clear, with whatever it carries, by 2.5 Å more than the covalent radii's sum and at least 4 Å, or by 0.8 Å less once it's over the whole slab and pulled by under 0.2 eV/Å. One that does neither in 1.6 ps or 700 steps, or that nears the slab's next image, counts as not leaving. One that is clear counts as leaving if it has energy to spare. That is its kinetic energy along the normal, less the binding that remains and the numerical drift of the total energy, of which a hot molecule, or one with atoms that weren't kicked, is charged only its rise's share. The binding comes from the slab and the fragment calculated apart, each neutral and as it stands. Kicks are tried until one that takes it off and one that doesn't lie within 6%. That assumes that a stronger kick never does less, which can fail where the atom runs into others or can take them with it. Where that seemed likely, a weaker kick was tried too.", "limits": "This is one site and one direction, and counts only the first flight. What leaves is taken to be neutral, and the electrons stay in their lowest state that was found. Their total spin is free to change, which a real flight may be too quick for, and would then cost more. There are no vibrations, which would spread the threshold, and no spin–orbit coupling, which would lower it for a heavy open-shell atom. It isn't the ion energy at which sputtering begins, since an ion passes on only part of its energy, and that has to be turned outwards.", "check_against_measurements": "Three thresholds in r²SCAN were checked against electron-beam damage. A threshold's largest part is the energy to free an atom, which was checked by 24 elements' cohesive energies, without zero-point or spin–orbit terms. In r²SCAN those are a mean of 0.36 eV (6%) off, and the differences between elements 0.51 eV (25%), of which 94% have the right sign. The three thresholds meet the marks that were set beforehand, and those differences miss theirs, of 20%. Neither check has a surface of this sort, so it's unchecked.", "slab": "Al₄₈N₄₈, over 93 Å². The slab was cut from the bulk crystal, with 4 bilayers and a bare, relaxed back. The lowest 2 are held. Its lattice is r²SCAN+rVV10's, from our DFT code. Its free atoms were relaxed in r²SCAN in VASP, to a largest force of 0.03 eV/Å.", "threshold_in_r²SCAN": {"eV": 10.3, "between_eV": [10.04, 10.58], "found": "as the middle of those two kicks, to within 2.6%", "the_N_leaves_just_above_it_as": "N", "ratio_to_the_frozen_removal_energy": 1.15}, "the_kicked_atoms": {"about": "In r²SCAN, before the kick. Bonds are judged by distance, up to 1.25 times the covalent radii's sum, but none is counted between a compound's cations, and only one for an H on a non-metal. Bader's charges scatter by about 0.1 e between like atoms.", "kicked_mass_Da": 14.0, "depth_of_the_N_under_the_highest_atom_Å": 0.0, "bonds_to_the_rest_Å": {"N–Al": [1.76, 1.82, 1.82]}, "Bader_charges_e": {"the_kicked_N": -2.31, "mean_of_the_atoms_that_hold_it": {"Al": 2.37}}, "the_slab's_gap_on_these_k_points_eV": 3.16}, "frozen_removal_energy": {"about": "The energy to take the kicked atoms far away with every atom frozen, theirs and the slab's, as single points on the r²SCAN structure. The slab and the free atoms are each neutral, and each the lowest that a few starting spins led to. The other methods start from r²SCAN's electronic states, and only rVV10 has long-range dispersion. Nothing relaxes, so it's more than a desorption energy.", "eV": {"r²SCAN": 8.98, "r²SCAN+rVV10": 9.05, "PBEsol": 9.28, "RPBE": 8.42, "HSE06": 8.84}, "the_methods": "agree that it costs energy", "spread_eV": 0.86, "spread_%_of_r²SCAN's": 9.6, "moments_in_r²SCAN_μB": {"free N": 3, "the slab that is left": 1.0}}, "trials_in_r²SCAN": [{"kick_eV": 10.04, "outcome": "the N turned back", "after_fs": 137, "steps_calculated": 67, "highest_rise_Å": 3.11, "gained_by_changes_of_spin_state_eV": 0.1, "drift_of_the_total_energy_%_of_the_kick": 0.7}, {"kick_eV": 10.58, "outcome": "N leaves", "after_fs": 91, "steps_calculated": 54, "highest_rise_Å": 3.62, "kinetic_energy_along_the_normal_eV": 0.33, "binding_that_remains_eV": 0.12, "spare_eV": 0.16, "gained_by_changes_of_spin_state_eV": 0.08, "drift_of_the_total_energy_%_of_the_kick": 0.5}, {"kick_eV": 10.98, "outcome": "N leaves", "after_fs": 73, "steps_calculated": 51, "highest_rise_Å": 3.45, "kinetic_energy_along_the_normal_eV": 0.68, "binding_that_remains_eV": 0.15, "spare_eV": 0.48, "gained_by_changes_of_spin_state_eV": 0.1, "drift_of_the_total_energy_%_of_the_kick": 0.4}, {"kick_eV": 12.01, "outcome": "N leaves", "after_fs": 59, "steps_calculated": 51, "highest_rise_Å": 3.43, "kinetic_energy_along_the_normal_eV": 1.43, "binding_that_remains_eV": 0.13, "spare_eV": 1.24, "gained_by_changes_of_spin_state_eV": 0.12, "drift_of_the_total_energy_%_of_the_kick": 0.5}, {"kick_eV": 20.02, "outcome": "N leaves", "after_fs": 35, "steps_calculated": 55, "highest_rise_Å": 3.42, "kinetic_energy_along_the_normal_eV": 5.88, "binding_that_remains_eV": 0.13, "spare_eV": 5.71, "gained_by_changes_of_spin_state_eV": 0.08, "drift_of_the_total_energy_%_of_the_kick": 0.2}], "the_slowest_flight_that_left": {"about": "In r²SCAN, after the kick of 10.58 eV. The rise, the kinetic energy and the pull are along the normal, for the centre of mass of the kicked atoms with any ligands that hung on them, less any that have broken away. Their moment is that within the PAW spheres, which hold only part of it.", "columns": ["fs", "rise_Å", "kinetic_energy_eV", "the_cell's_potential_energy_eV", "pull_back_eV_per_Å", "moment_μB"], "rows": [[7.17, 0.55, 4.0, 3.42, 1.09, 0.0], [14.41, 1.04, 2.69, 6.35, 3.42, 0.2], [24.37, 1.57, 1.67, 7.84, 1.3, 1.31], [34.81, 2.03, 1.15, 8.48, 0.98, 1.53], [49.42, 2.55, 0.74, 9.08, 0.63, 1.7], [66.58, 3.04, 0.49, 9.21, 0.36, 1.78], [88.5, 3.56, 0.34, 9.29, 0.24, 1.84]], "hardest_pull_eV_per_Å": 3.77, "at_a_rise_of_Å": 0.97, "as_N_comes_clear": {"angle_from_the_normal_deg": 47, "kinetic_energy_of_its_sideways_motion_eV": 0.37, "kinetic_energy_of_the_slab_eV": 0.61, "largest_move_of_an_atom_of_the_slab_Å": 0.32}}, "least_energy_of_a_particle_that_could_give_the_kick": {"about": "By the kinematics of one elastic head-on collision, from the r²SCAN threshold. They hold only for one direct hit from behind the atom, as by an electron that has crossed a thin foil, and aren't thresholds for a plasma's ions.", "an_ion_eV": {"He": 14.9, "Ne": 10.7, "Ar": 13.4, "Kr": 21.0, "Xe": 29.6}, "an_electron_keV": 62.1}, "tests_of_the_method": {"The frozen removal energy in r²SCAN on a shifted 2×2 mesh": {"eV": 9.04, "difference_eV": 0.06, "difference_%": 0.6}}, "structure": {"about": "In Å, with atoms counted from 0.", "cell": [[10.556, 0.0, 0.0], [-4.685, 8.773, 0.0], [0.0, 0.0, 22.9]], "symbols": ["Al", "Al", "Al", "Al", "Al", "Al", "N", "N", "N", "N", "N", "N", "Al", "Al", "Al", "Al", "Al", "Al", "N", "N", "N", "N", "N", "N", "Al", "Al", "Al", "Al", "Al", "Al", "N", "N", "N", "N", "N", "N", "Al", "Al", "Al", "Al", "Al", "Al", "N", "N", "N", "N", "N", "N", "Al", "Al", "Al", "Al", "Al", "Al", "N", "N", "N", "N", "N", "N", "Al", "Al", "Al", "Al", "Al", "Al", "N", "N", "N", "N", "N", "N", "Al", "Al", "Al", "Al", "Al", "Al", "N", "N", "N", "N", "N", "N", "Al", "Al", "Al", "Al", "Al", "Al", "N", "N", "N", "N", "N", "N"], "positions": [[4.044, 2.313, 2.201], [1.701, 6.699, 2.201], [6.782, 3.775, 2.202], [4.439, 8.161, 2.201], [-1.037, 5.237, 2.201], [1.306, 0.851, 2.201], [3.22, 3.856, 2.0], [0.877, 8.242, 2.0], [5.958, 5.318, 2.0], [8.3, 0.931, 2.001], [-1.861, 6.78, 2.0], [0.482, 2.393, 2.0], [4.313, 5.102, 2.763], [6.656, 0.716, 2.763], [-3.505, 6.564, 2.763], [-1.162, 2.178, 2.763], [-0.767, 8.026, 2.763], [1.576, 3.64, 2.763], [3.419, 6.777, 2.84], [5.762, 2.39, 2.84], [-4.399, 8.239, 2.84], [-2.057, 3.852, 2.84], [3.024, 0.928, 2.84], [0.681, 5.315, 2.84], [5.466, 2.944, 4.681], [3.124, 7.33, 4.68], [-2.352, 4.406, 4.681], [-0.01, 0.019, 4.68], [0.386, 5.868, 4.68], [2.728, 1.482, 4.68], [4.577, 4.608, 4.64], [6.92, 0.221, 4.64], [-3.241, 6.07, 4.64], [-0.898, 1.683, 4.64], [-0.503, 7.532, 4.64], [1.84, 3.146, 4.64], [5.673, 5.851, 5.512], [8.015, 1.465, 5.512], [-2.146, 7.314, 5.512], [0.197, 2.927, 5.512], [5.277, 0.003, 5.512], [2.934, 4.389, 5.512], [4.776, 7.529, 5.535], [7.119, 3.143, 5.536], [1.644, 0.218, 5.535], [-0.699, 4.605, 5.535], [4.381, 1.68, 5.535], [2.038, 6.067, 5.535], [6.844, 3.658, 7.347], [4.501, 8.045, 7.346], [-0.974, 5.121, 7.346], [1.368, 0.734, 7.346], [1.763, 6.583, 7.346], [4.106, 2.196, 7.346], [5.948, 5.335, 7.323], [8.291, 0.949, 7.323], [-1.87, 6.798, 7.322], [0.473, 2.411, 7.322], [0.868, 8.26, 7.322], [3.21, 3.873, 7.323], [-3.524, 6.6, 8.177], [-1.181, 2.213, 8.177], [-0.786, 8.062, 8.177], [1.557, 3.675, 8.177], [6.637, 0.751, 8.177], [4.294, 5.137, 8.177], [-4.412, 8.263, 8.218], [-2.069, 3.876, 8.218], [3.011, 0.952, 8.218], [0.668, 5.339, 8.218], [5.749, 2.414, 8.218], [3.406, 6.801, 8.218], [-2.334, 4.371, 10.095], [-4.676, 8.758, 10.095], [0.404, 5.834, 10.095], [2.746, 1.447, 10.095], [3.142, 7.296, 10.095], [5.485, 2.909, 10.095], [-3.228, 6.045, 10.016], [-0.885, 1.659, 10.016], [-0.49, 7.507, 10.016], [1.853, 3.121, 10.016], [6.933, 0.197, 10.016], [4.591, 4.583, 10.016], [-2.208, 7.43, 10.653], [0.135, 3.044, 10.653], [5.215, 0.119, 10.653], [2.872, 4.506, 10.653], [7.953, 1.581, 10.653], [5.61, 5.968, 10.653], [1.653, 0.201, 10.859], [-0.69, 4.588, 10.859], [4.391, 1.663, 10.859], [2.048, 6.05, 10.859], [7.129, 3.125, 10.859], [4.786, 7.512, 10.858]], "held_atoms": [0, 1, 2, 3, 4, 5, 6, 7, 8, 9, 10, 11, 12, 13, 14, 15, 16, 17, 18, 19, 20, 21, 22, 23, 24, 25, 26, 27, 28, 29, 30, 31, 32, 33, 34, 35, 36, 37, 38, 39, 40, 41, 42, 43, 44, 45, 46, 47], "kicked_atoms": [90], "direction_of_the_kick": [-0.762, 0.077, 0.643], "moves_of_over_0.2_Å_by_the_end_of_the_trial_at_10.58_eV": {"Al 84": [-0.09, 0.02, 0.23], "Al 85": [-0.09, -0.11, 0.29], "N 90": [-2.67, 0.74, 3.62]}}, "run_times": ["r²SCAN relaxation in VASP (96 atoms): 232 s on 16 vCPUs (AMD EPYC).", "single point in VASP (r²SCAN), 8 runs (95 to 96 atoms): 63 to 523 s each on 16 vCPUs (AMD EPYC, Intel Xeon).", "single points of a free atom or molecule in VASP, in several spin states (r²SCAN) (1 atoms): 18 s on 16 vCPUs (AMD EPYC).", "a leg of a r²SCAN trajectory in VASP, 6 runs (96 atoms): 1,336 to 4,768 s each on 16 vCPUs (AMD EPYC, Intel Xeon).", "single points in VASP (r²SCAN, r²SCAN+rVV10, PBEsol, RPBE), 2 runs (95 to 96 atoms): 201 to 574 s each on 16 vCPUs (AMD EPYC, Intel Xeon).", "single points of a free atom or molecule in VASP, in several spin states (r²SCAN, r²SCAN+rVV10, PBEsol, RPBE) (1 atoms): 28 s on 16 vCPUs (AMD EPYC).", "r²SCAN single point in VASP, with Bader's charges by critic2 (96 atoms): 118 s on 16 vCPUs (Intel Xeon).", "single points in VASP (r²SCAN, HSE06), 2 runs (95 to 96 atoms): 364 to 699 s each on 16 vCPUs (AMD EPYC).", "single points of a free atom or molecule in VASP, in several spin states (r²SCAN, HSE06) (1 atoms): 52 s on 16 vCPUs (AMD EPYC)."]}